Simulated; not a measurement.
{"formula": "C12H9BrClN3O4", "space_group": "P-1", "property": "Bader charges", "method": {"name": "r²SCAN+rVV10, with Bader's analysis of the density", "program": "our DFT code", "known_error": "In our tests on over 100 crystals, our DFT code's and VASP's mean charges of an element differed by 0.01 e in the median, and by about 0.3 e at most, in perchlorates, where our DFT code's match a calculation with all the electrons."}, "notes": ["Sites are numbered by element in the order of the structure's list, and are given only where an element's atoms differ by 0.05 e or more.", "A Bader charge is not an oxidation state: in a salt it's usually smaller, and in an alloy it also counts how the atoms share the space.", "Our own script averages the atoms' charges, and gives any maximum of the density on a bond between two like atoms of a non-metal or metalloid to those atoms.", "The remaining notes are on the crystal's structure and ground state.", "In a crystal of molecules, the gap in r²SCAN+rVV10 was typically 35 to 45% narrower than by G₀W₀ in our tests."], "structure": {"cell": {"a": 6.141, "b": 10.003, "c": 11.375, "alpha": 98.09, "beta": 105, "gamma": 94.47}, "sites": [["C", "2i", 0.037, 0.3686, 0.3419], ["C", "2i", 0.0588, 0.1012, 0.8411], ["C", "2i", 0.1061, 0.23, 0.9118], ["C", "2i", 0.1406, 0.7022, 0.6245], ["C", "2i", 0.1739, 0.0601, 0.7549], ["C", "2i", 0.213, 0.6505, 0.8605], ["C", "2i", 0.2724, 0.3204, 0.8937], ["C", "2i", 0.3376, 0.1528, 0.738], ["C", "2i", 0.3464, 0.7462, 0.7084], ["C", "2i", 0.3828, 0.7226, 0.8302], ["C", "2i", 0.387, 0.2851, 0.8048], ["C", "2i", 0.4559, 0.6071, 0.2232], ["H", "2i", 0.0156, 0.2575, 0.9796], ["H", "2i", 0.1112, 0.4523, 0.197], ["H", "2i", 0.1335, 0.9589, 0.7015], ["H", "2i", 0.2273, 0.6258, 0.9519], ["H", "2i", 0.2837, 0.3928, 0.5052], ["H", "2i", 0.3139, 0.4203, 0.9503], ["H", "2i", 0.3556, 0.4675, 0.3854], ["H", "2i", 0.4798, 0.8011, 0.6816], ["H", "2i", 0.4586, 0.2386, 0.102], ["O", "2i", 0.1387, 0.1131, 0.1973], ["O", "2i", 0.2306, 0.956, 0.0736], ["O", "2i", 0.2828, 0.5529, 0.1387], ["O", "2i", 0.4819, 0.4221, 0.6706], ["N", "2i", 0.0127, 0.6045, 0.7754], ["N", "2i", 0.1157, 0.9958, 0.1421], ["N", "2i", 0.2437, 0.4079, 0.4158], ["Br", "2i", 0.0805, 0.7415, 0.4633], ["Cl", "2i", 0.4814, 0.1007, 0.6308]], "relaxed_in": "r²SCAN+rVV10", "starting_structure": "a measured one from the Crystallography Open Database"}, "values": {"mean_charges_e": {"C": 0.32, "H": 0.26, "O": -0.88, "N": -0.78, "Br": -0.03, "Cl": -0.23}, "charges_of_unlike_sites_e": {"C1": 1.18, "C2": 0.24, "C3": 0.02, "C4": -0.08, "C5": 0.06, "C6": 0.43, "C7": -0.01, "C8": 0.08, "C9": 0.03, "C10": 0.05, "C11": 0.0, "C12": 1.8, "H1": 0.11, "H2": 0.54, "H3": 0.13, "H4": 0.15, "H5": 0.51, "H6": 0.1, "H7": 0.53, "H8": 0.12, "H9": 0.11, "O1": -0.5, "O2": -0.48, "O3": -1.27, "O4": -1.27, "N1": -1.36, "N2": 0.36, "N3": -1.35}, "mean_basin_volumes_Å3": {"C": 9.6, "H": 4.5, "O": 17.0, "N": 12.6, "Br": 34.5, "Cl": 29.9}}, "ground_state": {"method": "r²SCAN+rVV10", "program": "our DFT code", "energy_above_hull_meV_per_atom": 363, "magnetic_order": "none"}, "notes_on_the_results": {"notes": ["The remaining notes are on the crystal's structure and ground state.", "Its volume ends 6% smaller than in the measured structure from which it began. The calculation leaves out thermal and zero-point expansion."]}, "run_times": {"this_property": ["Our DFT code, r²SCAN+rVV10 single point with Bader charges (60 atoms, 72 k-points): 72 s on 16 vCPUs (Intel Xeon)."]}}